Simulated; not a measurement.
{"film": "organosilicate glass (SiCOH) with two methyl groups to three Si", "guest": "Rb", "method": "Plane-wave PAW DFT in our DFT code, at Γ, in fixed periodic cells with one added atom of the guest. Many starts were proposed by a learned potential, and r²SCAN found every structure here, with a cutoff of 330 eV, coarse grids and a held total spin. Energies are single points at those structures, with a free spin and the program's search for lower electronic states, in r²SCAN, r²SCAN+rVV10 and PBEsol at 570 eV, and in HSE06 and DD-PBE0 at 510 eV. (The cutoffs are smooth, and the program's warnings quote their upper ends, 10% higher.) Another method may prefer another site, spin or path than r²SCAN's. DD-PBE0 is PBE0 with 1/ε∞ of exact exchange, here 0.48. A full shell with a wide gap was tested for a magnetic state only in r²SCAN. There is no spin–orbit coupling, and no thermal or zero-point term. A cell's highest filled and lowest empty Kohn–Sham levels are given where they lie at the guest, shifted for its images, which can put them outside the gap.", "cells": "The film is modelled by 5 periodic cells, with no surface, which were chosen from 12 for a low energy and a wide gap. Each was built from chosen groups, with no dangling bond, by Wooten, Winer and Weaire's bond switching on our own rough springs, at a chosen 1.45 g/cm³, so its chemistry is assumed, and a deposited film has more defects. The learned potential PET-MAD-S 1.6 then relaxed each, with or without a brief anneal, and kept whichever of 50 or more local disturbances lowered it, and r²SCAN+rVV10 relaxed it to zero stress. This record uses 4 of them.", "check_against_measurements": "We found no measured energy of solution or charge level to check these against. Ten ions' bonds in silica, two silicate glasses and As₂Se₃ were a mean of 3.7% from those in X-ray absorption, and mostly too long, which missed our mark of 3%. The measured ions have compensating charges nearby, which these lack, and six are in a glass of another composition.", "known_errors": "Cells scatter by a median 0.14 eV, and in 10 trials another seed's first search moved the stablest energy by a mean of 0.15 eV (each about 6% of a typical one), and at worst by 0.65 eV. In cells four times as large, 9 energies at charge +1 moved by a mean of 0.02 eV (about 1%), 16 at +2 by 0.10 eV (2%), and 10 at higher charges by 0.25 eV (5%), and at worst by 0.53 eV. About a tenth of charged sites have a potential that is centred away from the guest, and can be further off. VASP's r²SCAN, at the same structures, differed from 21 energies of solution by a mean of 0.04 eV (1.5%). A search twice as hard found a site over 0.1 eV lower for 16 of 81 charges, and ended that much higher for 3. Real films have rarer and deeper sites, and other defects, than a few small cells do, and their density may differ.", "film_alone": {"atoms_in_a_cell": {"Si": 27, "C": 18, "O": 45, "H": 54}, "density_g_per_cm3": 1.6, "r²SCAN_permittivity_at_Γ_as_a_median_of_three_cells": {"static": 3.08, "optical": 2.09}, "gap_at_Γ_eV": {"r²SCAN": 6.3, "r²SCAN+rVV10": 6.16, "PBEsol": 5.66, "HSE06": 7.13, "DD-PBE0": 9.95}}, "definitions": "An energy of solution is that of moving one atom from its own crystal (bcc Rb, relaxed in each semilocal method on a dense mesh), or from the vacuum, to the lowest site found in a cell. Any electrons go to or from the middle of that method's gap. A real contact sets another Fermi level, and each eV higher adds the charge × 1 eV, so a negative energy needn't mean that the metal dissolves. A charge is the whole cell's, and needn't be the guest's oxidation state. Its images are corrected by Kumagai and Oba's scheme. Charges from 0 to +1 were tried. A learned potential relaxed over 100 starts in a cell, in its voids and its bonds, and at each charge r²SCAN relaxed the lowest few and some others. The guest replaces no atom, so a slow reaction with the film could end lower. A charge has values only if r²SCAN leaves no loose electron, hole or spin in the film in at least half of the cells, though the film's own bonds may take up or give a pair of electrons. A level under 0 or over the gap lies in a band. Two of the film's atoms count as bonded up to 0.33 Å over their covalent radii's sum, unless both are Si, Ge, B or P and they share two or more N, O or C neighbours. A bond is listed as broken or made only if their distance also changes by over 0.5 Å, and a metal's contacts with metals, Si or Ge aren't listed.", "stablest_charge_at_mid-gap": {"r²SCAN": "+1", "r²SCAN+rVV10": "+1", "PBEsol": "+1", "HSE06": "+1", "DD-PBE0": "+1"}, "its_mean_energy_of_solution_eV": {"from_its_crystal": {"r²SCAN": -2.07, "r²SCAN+rVV10": -2.32, "PBEsol": -1.85}, "from_the_free_atom": {"r²SCAN": -2.81, "r²SCAN+rVV10": -3.14, "PBEsol": -2.68, "HSE06": -2.82, "DD-PBE0": -3.24}}, "references'_moments_μB": {"the_free_atom": 1.0}, "methods_agree_on": {"the_sign_from_its_crystal": true, "the_sign_from_the_free_atom": true}, "by_charge": {"+1": {"mean_from_its_crystal_eV": {"r²SCAN": -2.07, "r²SCAN+rVV10": -2.32, "PBEsol": -1.85}, "mean_from_the_free_atom_eV": {"r²SCAN": -2.81, "r²SCAN+rVV10": -3.14, "PBEsol": -2.68, "HSE06": -2.82, "DD-PBE0": -3.24}, "r²SCAN_lowest_sites": {"cell 1": {"from_its_crystal_eV": -2.02, "charge_correction_in_that_eV": 0.54, "film's_bonds_changed": "none", "neighbours_Å": "H 2.71, O 2.83, H 2.95, O 3.00, O 3.05, O 3.06, O 3.10, O 3.18, O 3.35, O 3.43", "guest's_Bader_charge_e": 0.9, "cell's_moment_μB": 0, "atoms_within_3.6_Å_of_the_guest_xyz": "H 0.05 1.67 2.13; O -1.58 -1.35 -1.92; H 2.70 0.09 1.18; O 2.56 0.24 -1.56; O 0.94 -1.57 -2.44; O -2.21 2.00 -0.67; O 0.15 3.00 -0.76; H 1.73 0.46 2.62; O 0.19 -1.81 2.60; H -1.69 1.38 2.43; C 2.45 -0.23 2.19; O -3.32 -0.32 -0.30; O 1.89 -2.73 0.85; C -0.82 1.98 2.72; Si 1.78 -1.96 2.29"}, "cell 2": {"from_its_crystal_eV": -2.15, "charge_correction_in_that_eV": 0.54, "film's_bonds_changed": "none", "neighbours_Å": "H 2.91, O 3.07, O 3.15, O 3.20, O 3.27, O 3.38, O 3.39", "guest's_Bader_charge_e": 0.93, "cell's_moment_μB": 0, "atoms_within_3.6_Å_of_the_guest_xyz": "H 0.64 2.65 1.02; O -0.26 -0.41 3.04; O 2.60 -1.60 0.77; O -2.86 1.41 0.28; O 1.38 0.86 -2.84; O -0.92 -0.25 -3.25; O -1.51 1.74 2.49; O 3.19 -0.35 -1.43"}, "cell 3": {"from_its_crystal_eV": -2.01, "charge_correction_in_that_eV": 0.55, "film's_bonds_changed": "none", "neighbours_Å": "H 2.84, O 2.85, O 2.94, O 3.00, O 3.04, O 3.09, O 3.13, O 3.42", "guest's_Bader_charge_e": 0.91, "cell's_moment_μB": 0, "atoms_within_3.6_Å_of_the_guest_xyz": "H 0.29 1.76 -2.21; O 0.17 -1.29 2.54; O -2.57 0.50 -1.34; O 0.65 -2.87 0.60; O 2.19 2.10 0.22; O 2.77 0.14 -1.35; O -1.64 2.40 1.14; H 2.66 -0.61 1.69; H -2.90 -0.61 1.59; C -0.50 1.59 -2.94; O -1.44 0.66 3.03; H -2.76 -1.97 0.47; H -0.36 0.61 -3.39; Si 3.35 1.00 -0.06"}, "cell 4": {"from_its_crystal_eV": -2.09, "charge_correction_in_that_eV": 0.55, "film's_bonds_changed": "none", "neighbours_Å": "O 2.93, O 2.94, O 3.03, O 3.03, O 3.10", "guest's_Bader_charge_e": 0.92, "cell's_moment_μB": 0, "atoms_within_3.6_Å_of_the_guest_xyz": "O 1.74 1.73 1.61; O 0.08 -0.24 -2.92; O -1.42 -1.99 -1.78; O -1.48 -2.54 0.73; O -1.53 2.70 0.13; H -3.13 0.07 0.58; H 3.20 -0.91 0.66; O 1.06 -3.22 0.90"}}}}, "charges_with_no_value": {"0": "In r²SCAN an electron lies in the film, away from the guest, in most or all of the cells."}, "run_times": ["the guest's starting places, by geometry alone, 4 runs: 18 to 20 s each on 4 vCPUs (Intel Xeon).", "relaxations with a learned potential, and not DFT, 16 runs (145 atoms): 7 to 59 s each on one shared H100.", "relaxations at each charge, in r²SCAN at the searches' cutoff, in our DFT code, 4 runs (145 atoms): 496 to 1,349 s each on 8 vCPUs (AMD EPYC, Intel Xeon).", "single points in r²SCAN, then r²SCAN+rVV10, then PBEsol, with the search for lower states, in our DFT code, 8 runs (144 to 145 atoms): 49 to 216 s each on 8 vCPUs (AMD EPYC, Intel Xeon).", "single points in HSE06, then DD-PBE0, with the search for lower states, in our DFT code, 4 runs (144 atoms): 18 to 22 s each on one H200.", "single points in HSE06, then DD-PBE0, with the search for lower states, in our DFT code, 4 runs (145 atoms): 16 to 20 s each on one H100.", "relaxations of the film with the guest taken out, in r²SCAN at the searches' cutoff, in our DFT code, 4 runs (144 atoms): 72 to 564 s each on 4 vCPUs (AMD EPYC, Intel Xeon).", "the free atom in r²SCAN, in our DFT code (1 atoms): 24 s on 8 vCPUs (AMD EPYC).", "the free atom in r²SCAN+rVV10, in our DFT code (1 atoms): 31 s on 8 vCPUs (AMD EPYC).", "the free atom in PBEsol, in our DFT code (1 atoms): 10 s on 8 vCPUs (AMD EPYC).", "the free atom in HSE06, in our DFT code (1 atoms): 27 s on 8 vCPUs (AMD EPYC).", "the free atom in DD-PBE0, in our DFT code (1 atoms): 239 s on 8 vCPUs (Intel Xeon).", "the guest's own crystal, relaxed in r²SCAN, in our DFT code (1 atoms): 12 s on 8 vCPUs (AMD EPYC).", "the guest's own crystal, relaxed in r²SCAN+rVV10, in our DFT code (1 atoms): 15 s on 8 vCPUs (AMD EPYC).", "the guest's own crystal, relaxed in PBEsol, in our DFT code (1 atoms): 9 s on 8 vCPUs (AMD EPYC)."]}